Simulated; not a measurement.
{"material": "P2₁/m NbSe₃(10-1) on Im-3m Nb(110)", "family": "joints between two conductors", "design": {"substrate": "Nb", "film": "NbSe3", "fit": 1}, "method": "One abrupt interface between two stoichiometric slabs in vacuum, at 0 K, with the film strained to the substrate. Indices are on the axes of each space group's standard setting. Each crystal was relaxed beforehand in r²SCAN+rVV10 in VASP. The learned potential PET-MAD ranked its faces and endings, and with D3 chose the arrangement, and but for magnetic metals and some other magnets set the film's thinning and inner displacements and each slab's far face, which DFT holds as they are. r²SCAN+rVV10 in our DFT code (PAW, 480 eV, dipole correction) relaxed up to 6 Å on each side of the interface, and the same atoms of each slab alone, for up to three pairs of endings. The values are those of the pair with the highest work of separation less the cost of its two cuts, which is the potential's less what the bare slabs gain in DFT.", "check_against_measurements": {"summary": "The works were compared with published values for 30 pairs. The 6 pairs of solid elements, whose values rest on estimated surface energies, were 0.27 J/m² off (root mean square), but the 24 of a metal on a carbide, nitride or boride, mostly measured as liquid drops and then raised by 28% (the median by which the solid metals' calculated surface energies exceed their liquids' measured surface tensions), were 1.3 J/m² too high on average, and their differences hardly beat predicting none (1.15 against 1.26 J/m²). The work functions of 41 faces, nearly all of elements, were 0.31 eV off, and 0.11 eV too low on average. Works between other compounds, and the distance, are unchecked. About a fifth of the library was added after this comparison: most of its magnets, ordered alloys and semimetals, every crystal of over 24 atoms, and those with Pr, Nd or a noble gas.", "properties": {"work of separation": {"bar": "missed, with an error in a change of 1.18 J/m², against a bar of 0.45 and 1.44 for predicting no change", "least_change_taken_as_resolved": "1.45 J/m²"}, "contact potential": {"bar": "missed, with an error in a change of 0.41 eV, against a bar of 0.30 and 0.82 for predicting no change", "least_change_taken_as_resolved": "0.45 eV"}}}, "warnings": ["Nothing tests how far the two crystals would react in time, or whether this interface could be grown. Other faces, endings or oxygen contents can give very different values."], "caution": "Some of these results are doubtful; see the notes after them.", "substrate": {"formula": "Nb", "space_group": "Im-3m", "lattice_lengths_A": [3.294, 3.294, 3.294], "face": "(110)", "cells_in_the_ending": 1, "outer_planes_before_relaxing": "Nb, Nb at 2.3 Å", "bare_work_function_eV": 4.69}, "film": {"formula": "NbSe3", "space_group": "P2_1/m", "lattice_lengths_A": [10.082, 3.496, 15.575], "face": "(10-1)", "cells_in_the_ending": 1, "outer_planes_before_relaxing": "Se, Se₄ at 0.9 Å, Se at 1.5 Å, Nb₂ at 2.1 Å", "on_the_relaxed_bare_face": "each element's outermost atom lies at a depth of 0.0 Å for Se and 2.0 Å for Nb", "note": "The lattice lengths are the unstrained crystal's, and the bare levels the strained film's.", "bare_work_function_eV": 4.73}, "fit": "2 cells of NbSe₃(10-1) on 15 of Nb(110), with [010] along [3-3-1], in 115.1 Å² and 171 atoms; the film is strained by +3.0% and +1.7% in the plane and −1.4% along its normal", "values": {"work_of_separation_J_per_m2": 2.54, "shortest_distance_across_A": 2.48, "contact_potential_eV": 0.04}, "standard_errors": {}, "definitions": {"work_of_separation_J_per_m2": "The energy to part the interface into two relaxed slabs, with the film still strained.", "shortest_distance_across_A": "The shortest distance between an atom of the substrate and one of the film.", "contact_potential_eV": "The film's work function less the substrate's, on the bare faces that join."}, "search": ["the learned potential PET-MAD, with D3's dispersion, relaxed 32 placings, and has a work of separation of 2.64 J/m² for this one", "NbSe₃ ends, before relaxing and in one cell of its face, in Se, Se₄ at 0.9 Å, Se at 1.5 Å, Nb₂ at 2.1 Å"], "other_endings": [], "bonding": "shortest distance across 2.48 Å (Se–Nb, the film's atom first); contacts within 1.17 times their covalent radii and 0.7 Å of both atoms' shortest: Se–Nb 29.5 per nm² at 2.48–3.14 Å", "structure": {"cell_A": [[-6.657, 2.69, 0.0], [-2.853, -16.138, 0.0], [0.0, 0.0, 40.96]], "symbols": "Nb Nb Nb Nb Nb Nb Nb Nb Nb Nb Nb Nb Nb Nb Nb Nb Nb Nb Nb Nb Nb Nb Nb Nb Nb Nb Nb Nb Nb Nb Nb Nb Nb Nb Nb Nb Nb Nb Nb Nb Nb Nb Nb Nb Nb Nb Nb Nb Nb Nb Nb Nb Nb Nb Nb Nb Nb Nb Nb Nb Nb Nb Nb Nb Nb Nb Nb Nb Nb Nb Nb Nb Nb Nb Nb Se Se Se Se Se Se Nb Nb Nb Se Se Se Se Se Se Nb Nb Nb Se Se Se Se Se Se Se Se Se Se Se Se Nb Nb Nb Se Se Se Se Se Se Nb Nb Nb Se Se Se Se Se Se Se Se Se Se Se Se Nb Nb Nb Se Se Se Se Se Se Nb Nb Nb Se Se Se Se Se Se Se Se Se Se Se Se Nb Nb Nb Se Se Se Se Se Se Nb Nb Nb Se Se Se Se Se Se", "substrate_atoms": 75, "positions_from_the_learned_potential_A": [[-6.66, -13.45, 6.58], [-5.71, -12.11, 8.81], [-6.66, -13.45, 11.16], [-5.74, -12.05, 13.62], [-6.67, -13.35, 16.05], [-7.61, -10.76, 6.58], [-6.66, -9.42, 8.81], [-7.61, -10.76, 11.16], [-6.71, -9.42, 13.45], [-7.61, -10.64, 15.92], [-3.81, -13.45, 6.58], [-2.86, -12.11, 8.81], [-3.8, -13.45, 11.16], [-2.96, -12.13, 13.52], [-3.88, -13.4, 16.1], [-4.76, -10.76, 6.58], [-3.81, -9.42, 8.81], [-4.75, -10.76, 11.16], [-3.83, -9.41, 13.48], [-4.85, -10.58, 16.01], [-5.71, -8.07, 6.58], [-4.76, -6.73, 8.81], [-5.71, -8.07, 11.16], [-4.67, -6.7, 13.42], [-5.79, -7.95, 15.52], [-6.66, -5.38, 6.58], [-5.71, -4.04, 8.81], [-6.66, -5.38, 11.16], [-5.61, -4.04, 13.47], [-6.47, -5.31, 15.7], [-1.9, -10.76, 6.58], [-7.61, -6.73, 8.81], [-1.9, -10.76, 11.16], [-7.61, -6.69, 13.39], [-2.06, -10.81, 15.66], [-2.86, -8.07, 6.58], [-1.9, -6.73, 8.81], [-2.85, -8.07, 11.16], [-1.81, -6.72, 13.47], [-2.65, -8.07, 15.77], [-3.81, -5.38, 6.58], [-2.86, -4.04, 8.81], [-3.8, -5.38, 11.16], [-2.8, -4.04, 13.54], [-3.59, -5.41, 15.78], [-4.76, -2.69, 6.58], [-3.81, -1.35, 8.81], [-4.75, -2.69, 11.16], [-3.78, -1.37, 13.5], [-4.65, -2.81, 16.03], [-5.71, -0.0, 6.58], [-4.76, 1.34, 8.81], [-5.71, -0.0, 11.16], [-4.74, 1.39, 13.46], [-5.79, -0.14, 15.48], [-0.95, -5.38, 6.58], [-6.66, -1.35, 8.81], [-0.95, -5.38, 11.16], [-6.65, -1.41, 13.42], [-7.45, -2.66, 15.93], [-1.9, -2.69, 6.58], [-0.95, -1.35, 8.81], [-1.9, -2.69, 11.16], [-0.97, -1.35, 13.45], [-1.9, -2.73, 15.95], [-2.86, -0.0, 6.58], [-4.76, -14.8, 8.81], [-2.85, -0.0, 11.16], [-4.76, -14.72, 13.54], [-2.81, 0.05, 15.63], [-0.0, -0.0, 6.58], [-8.56, -12.11, 8.81], [0.0, 0.0, 11.16], [-8.56, -12.06, 13.54], [-9.49, -13.43, 15.71], [-7.35, -1.64, 34.38], [-3.08, -14.64, 33.56], [-8.63, -9.32, 33.57], [-4.67, 0.14, 33.43], [-7.71, -7.08, 33.33], [-1.4, -6.04, 32.9], [-5.66, -2.22, 32.41], [-5.73, 2.26, 32.21], [-3.23, -10.34, 31.9], [-4.23, -12.75, 31.02], [-6.81, -0.31, 31.01], [-2.26, -8.02, 30.74], [-6.89, -14.48, 30.24], [-6.15, -3.39, 29.96], [-8.25, -8.41, 29.95], [-2.6, -13.51, 29.09], [-7.22, -5.95, 28.77], [-7.3, -1.46, 28.57], [-4.9, -0.32, 28.13], [-4.77, -14.09, 27.66], [-1.63, -6.51, 27.52], [-3.86, -11.84, 27.4], [-2.75, -9.23, 27.4], [-5.58, -1.99, 26.6], [-6.07, 1.49, 25.03], [-8.41, -8.76, 24.24], [-7.31, -6.16, 24.23], [-2.88, -14.17, 24.11], [-6.4, -3.9, 23.97], [-6.74, -0.19, 23.5], [-4.35, 0.95, 23.06], [-3.94, -12.04, 22.86], [-1.91, -7.17, 22.55], [-2.92, -9.7, 21.59], [-8.28, -13.15, 21.7], [-1.08, -4.98, 21.13], [-2.3, -12.78, 20.89], [-4.99, -0.13, 20.72], [-7.03, -5.46, 20.55], [-7.79, -8.03, 19.78], [-6.22, -3.21, 19.15], [-5.74, 1.97, 19.29], [-8.84, -12.0, 17.74], [-3.3, -11.52, 17.91], [-7.14, -1.03, 18.1], [-4.38, -8.4, 17.54], [-1.84, -6.63, 17.89], [-4.57, 0.69, 17.43], [-4.02, -2.99, 34.38], [-6.41, -13.3, 33.56], [-5.3, -10.66, 33.57], [-1.34, -1.21, 33.43], [-4.38, -8.43, 33.33], [-4.72, -4.69, 32.9], [-2.33, -3.57, 32.41], [-2.41, 0.91, 32.21], [-6.56, -9.0, 31.9], [-7.56, -11.41, 31.02], [-3.49, -1.65, 31.01], [-5.59, -6.67, 30.74], [-3.56, -15.83, 30.24], [-2.82, -4.73, 29.96], [-4.93, -9.76, 29.95], [-5.93, -12.17, 29.09], [-3.9, -7.29, 28.77], [-3.97, -2.8, 28.57], [-1.57, -1.66, 28.13], [-8.1, -12.75, 27.66], [-4.96, -5.17, 27.52], [-7.19, -10.49, 27.4], [-6.08, -7.89, 27.4], [-2.25, -3.34, 26.6], [-2.74, 0.14, 25.03], [-5.08, -10.11, 24.24], [-3.98, -7.5, 24.23], [-6.21, -12.82, 24.11], [-3.07, -5.25, 23.97], [-3.41, -1.54, 23.5], [-1.02, -0.4, 23.06], [-7.27, -10.7, 22.86], [-5.24, -5.83, 22.55], [-6.29, -8.26, 21.84], [-5.01, -14.59, 21.69], [-4.39, -3.66, 21.13], [-5.57, -11.39, 20.98], [-1.32, -1.37, 20.64], [-3.71, -6.77, 20.57], [-4.91, -9.14, 19.92], [-2.78, -4.52, 19.13], [-2.9, 0.36, 19.43], [-5.84, -13.34, 18.68], [-6.78, -9.95, 18.42], [-3.87, -2.2, 18.47], [-7.49, -6.9, 17.43], [-5.02, -5.1, 17.91], [-1.34, -0.82, 17.66]], "relaxed_positions_A": [[-6.66, -13.45, 6.58], [-5.71, -12.11, 8.81], [-6.66, -13.45, 11.16], [-5.71, -12.08, 13.51], [-6.57, -13.35, 15.95], [-7.61, -10.76, 6.58], [-6.66, -9.42, 8.81], [-7.61, -10.76, 11.16], [-6.65, -9.42, 13.42], [-7.53, -10.7, 15.87], [-3.81, -13.45, 6.58], [-2.86, -12.11, 8.81], [-3.8, -13.45, 11.16], [-2.87, -12.14, 13.47], [-3.78, -13.46, 16.03], [-4.76, -10.76, 6.58], [-3.81, -9.42, 8.81], [-4.75, -10.76, 11.16], [-3.8, -9.41, 13.42], [-4.78, -10.62, 15.88], [-5.71, -8.07, 6.58], [-4.76, -6.73, 8.81], [-5.71, -8.07, 11.16], [-4.71, -6.69, 13.39], [-5.76, -7.96, 15.64], [-6.66, -5.38, 6.58], [-5.71, -4.04, 8.81], [-6.66, -5.38, 11.16], [-5.65, -4.03, 13.44], [-6.48, -5.32, 15.7], [-1.9, -10.76, 6.58], [-7.61, -6.73, 8.81], [-1.9, -10.76, 11.16], [-7.6, -6.7, 13.37], [-1.96, -10.81, 15.63], [-2.86, -8.07, 6.58], [-1.9, -6.73, 8.81], [-2.85, -8.07, 11.16], [-1.85, -6.72, 13.45], [-2.7, -8.05, 15.8], [-3.81, -5.38, 6.58], [-2.86, -4.04, 8.81], [-3.8, -5.38, 11.16], [-2.82, -4.04, 13.48], [-3.63, -5.39, 15.81], [-4.76, -2.69, 6.58], [-3.81, -1.35, 8.81], [-4.75, -2.69, 11.16], [-3.79, -1.35, 13.46], [-4.67, -2.78, 16.02], [-5.71, -0.0, 6.58], [-4.76, 1.34, 8.81], [-5.71, 0.0, 11.16], [-4.75, 1.38, 13.43], [-5.79, -0.14, 15.6], [-0.95, -5.38, 6.58], [-6.66, -1.35, 8.81], [-0.95, -5.38, 11.16], [-6.65, -1.38, 13.42], [-7.49, -2.69, 15.88], [-1.9, -2.69, 6.58], [-0.95, -1.35, 8.81], [-1.9, -2.69, 11.16], [-0.96, -1.35, 13.44], [-1.94, -2.71, 15.88], [-2.86, -0.0, 6.58], [-4.76, -14.8, 8.81], [-2.85, 0.0, 11.16], [-4.75, -14.76, 13.49], [-2.9, 0.05, 15.67], [-0.0, -0.0, 6.58], [-8.56, -12.11, 8.81], [0.0, 0.0, 11.16], [-8.55, -12.1, 13.49], [-9.48, -13.5, 15.75], [-7.57, -1.62, 34.44], [-3.29, -14.62, 33.62], [-8.84, -9.3, 33.63], [-4.88, 0.16, 33.49], [-7.93, -7.06, 33.39], [-1.61, -6.01, 32.96], [-5.87, -2.2, 32.47], [-5.95, 2.28, 32.27], [-3.44, -10.32, 31.96], [-4.44, -12.73, 31.08], [-7.03, -0.28, 31.07], [-2.47, -8.0, 30.8], [-7.1, -14.46, 30.3], [-6.36, -3.37, 30.02], [-8.47, -8.39, 30.01], [-2.82, -13.49, 29.14], [-7.44, -5.92, 28.83], [-7.51, -1.43, 28.63], [-5.11, -0.29, 28.19], [-4.98, -14.07, 27.72], [-1.84, -6.49, 27.58], [-4.08, -11.82, 27.46], [-2.96, -9.21, 27.45], [-5.79, -1.97, 26.66], [-6.28, 1.51, 25.08], [-8.62, -8.74, 24.3], [-7.52, -6.13, 24.28], [-3.09, -14.15, 24.17], [-6.61, -3.88, 24.03], [-6.95, -0.17, 23.56], [-4.56, 0.97, 23.12], [-4.15, -12.02, 22.92], [-2.12, -7.15, 22.61], [-3.12, -9.68, 21.64], [-8.54, -13.16, 21.73], [-1.21, -4.91, 21.26], [-2.5, -12.79, 20.94], [-5.15, -0.05, 20.74], [-7.22, -5.42, 20.6], [-7.93, -8.06, 19.83], [-6.46, -3.14, 19.25], [-6.26, 1.88, 19.41], [-8.66, -12.13, 17.76], [-3.26, -11.53, 17.77], [-7.2, -0.98, 18.03], [-4.35, -8.56, 17.63], [-1.97, -6.55, 17.9], [-4.68, 0.94, 17.54], [-4.24, -2.97, 34.44], [-6.62, -13.27, 33.62], [-5.51, -10.64, 33.63], [-1.56, -1.19, 33.49], [-4.6, -8.4, 33.39], [-4.94, -4.67, 32.96], [-2.54, -3.55, 32.47], [-2.62, 0.94, 32.27], [-6.77, -8.97, 31.96], [-7.77, -11.38, 31.08], [-3.7, -1.63, 31.07], [-5.8, -6.65, 30.8], [-3.77, -15.81, 30.3], [-3.03, -4.71, 30.02], [-5.14, -9.73, 30.01], [-6.14, -12.15, 29.14], [-4.11, -7.27, 28.83], [-4.18, -2.78, 28.63], [-1.79, -1.64, 28.19], [-8.31, -12.72, 27.72], [-5.17, -5.15, 27.58], [-7.4, -10.47, 27.46], [-6.29, -7.87, 27.45], [-2.46, -3.31, 26.66], [-2.95, 0.17, 25.08], [-5.3, -10.08, 24.3], [-4.19, -7.48, 24.28], [-6.42, -12.8, 24.17], [-3.28, -5.23, 24.03], [-3.62, -1.51, 23.56], [-1.23, -0.37, 23.12], [-7.48, -10.68, 22.92], [-5.45, -5.8, 22.61], [-6.49, -8.21, 21.92], [-5.23, -14.58, 21.72], [-4.56, -3.62, 21.2], [-5.81, -11.45, 20.97], [-1.67, -1.52, 20.75], [-3.9, -6.72, 20.62], [-5.17, -9.13, 20.02], [-2.84, -4.48, 19.24], [-2.97, 0.32, 19.42], [-5.22, -13.55, 18.38], [-6.9, -9.87, 18.41], [-4.06, -2.14, 18.53], [-7.52, -6.83, 17.48], [-5.09, -4.94, 17.92], [-1.5, -0.8, 17.66]], "largest_force_eV_per_A": 0.079}, "notes_on_the_results": {"warnings": ["The joined cell has rearranged, moving an atom of Se in NbSe₃ by 1.7 Å, and another search could end elsewhere."]}, "run_times": ["structure search with the learned potential PET-MAD and D3 (171 atoms): 308 s on 16 vCPUs (AMD EPYC).", "r²SCAN+rVV10 relaxation of a slab in our DFT code, 3 runs (75 to 171 atoms): 46 to 960 s each on 16 vCPUs (AMD EPYC).", "r²SCAN+rVV10 single point of a slab in our DFT code (171 atoms): 194 s on 60 vCPUs (Intel Xeon).", "r²SCAN+rVV10 single point of a slab in our DFT code, 2 runs (75 to 96 atoms): 25 to 97 s each on 16 vCPUs (AMD EPYC)."]}